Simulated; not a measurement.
{"formula": "TiO2", "space_group": "I4_1/amd", "property": "Seebeck coefficient against doping and temperature", "of": {"carriers": "electrons"}, "method": {"name": "Boltzmann equation at a constant relaxation time, on r²SCAN's bands with spin–orbit coupling", "program": "The DFT code and BoltzTraP2 26.3.1", "known_error": "In our only tests with gaps over 1 eV in r²SCAN, on three oxides and TiCoSb, whose gaps reach 2.2 eV, it fell short of all 14 measured coefficients, typically by a third."}, "notes": ["BoltzTraP2 interpolated the bands from 211 k-points that symmetry leaves distinct, and misses further points near the edges by about 2 meV.", "Each mass is that of one parabolic band with as many electrons and the same conductivity or Seebeck coefficient.", "The values without an axis are for grains of all orientations side by side.", "While one sign of carrier conducts, the coefficient depends on how the relaxation time changes with energy, and not on its length. The second set of values has scattering in proportion to the density of states, which in doped crystals missed measurements by more, nearly always falling short, and sometimes had the wrong sign.", "The highest power factor is sought among the dopings of 10¹⁷ to 10²¹ per cm³ that give the coefficient the carriers' own sign, and leave the Fermi level within 0.5 eV of the gap.", "Doping only moves the Fermi level in the static crystal's bands, which is crude at 10²¹ per cm³. Phonon drag and polarons are left out, and whether the crystal can be so doped or so heated isn't calculated.", "The remaining notes are on the crystal's structure and ground state.", "The gap in r²SCAN is typically 20 to 30% too narrow, by our tests."], "values": {"net_doping_per_cm3": [1e+18, 1e+19, 1e+20, 1e+21], "seebeck_coefficient_microvolt_per_K": {"300 K": [-484, -289, -118, -30], "600 K": [-577, -380, -192, -61], "900 K": [-633, -436, -244, -91]}, "seebeck_coefficient_with_scattering_by_density_of_states_microvolt_per_K": {"300 K": [-431, -239, -80, -3], "600 K": [-521, -325, -141, -15], "900 K": [-572, -375, -184, -30]}, "seebeck_coefficient_by_axis_microvolt_per_K": {"a": {"300 K": [-485, -289, -118, -31], "600 K": [-577, -380, -193, -63], "900 K": [-634, -436, -244, -92]}, "c": {"300 K": [-484, -288, -117, -13], "600 K": [-573, -376, -187, -35], "900 K": [-621, -423, -230, -61]}}, "conductivity_over_relaxation_time_1e18_per_ohm_m_s": {"300 K": [0.043, 0.42, 4.1, 31], "600 K": [0.04, 0.4, 3.8, 30], "900 K": [0.036, 0.36, 3.5, 28]}, "conductivity_over_relaxation_time_by_axis_1e18_per_ohm_m_s": {"a": {"300 K": [0.061, 0.6, 5.8, 44], "600 K": [0.057, 0.56, 5.5, 43], "900 K": [0.052, 0.52, 5.0, 40]}, "c": {"300 K": [0.0066, 0.066, 0.62, 4.2], "600 K": [0.006, 0.06, 0.58, 3.8], "900 K": [0.0053, 0.053, 0.51, 3.4]}}, "fermi_level_above_the_conduction_band_bottom_eV": {"300 K": [-0.08, -0.02, 0.07, 0.33], "600 K": [-0.22, -0.1, 0.04, 0.31], "900 K": [-0.38, -0.2, -0.01, 0.29]}, "conductivity_mass_in_electron_masses": {"300 K": [0.66, 0.66, 0.69, 0.91], "600 K": [0.71, 0.71, 0.73, 0.95], "900 K": [0.77, 0.78, 0.8, 1.0]}, "seebeck_mass_in_electron_masses": {"300 K": [0.93, 0.94, 0.95, 1.0], "600 K": [0.96, 0.96, 0.97, 1.0], "900 K": [0.98, 0.99, 1.0, 1.1]}, "highest_power_factor_over_relaxation_time_1e10_W_per_m_K2_s": {"300 K": 5.7, "600 K": 15, "900 K": 26}, "doping_at_that_power_factor_per_cm3": {"300 K": 7e+19, "600 K": 2e+20, "900 K": 4e+20}, "seebeck_coefficient_at_that_power_factor_microvolt_per_K": {"300 K": -137, "600 K": -141, "900 K": -145}, "gap_of_these_bands_eV": 2.53}, "structure": {"origin_choice": 2, "cell": {"a": 3.778, "c": 9.584}, "sites": [["Ti", "4a", 0, 0.75, 0.125], ["O", "8e", 0, 0.25, 0.0823]], "relaxed_in": "r²SCAN", "starting_structure": "a measured one from the Crystallography Open Database"}, "ground_state": {"method": "r²SCAN", "program": "dft", "energy_above_hull_meV_per_atom": 0, "magnetic_order": "none"}, "notes_on_the_results": {"notes": ["The bands have a gap of 2.53 eV, against a gap of 2.53 eV without spin–orbit coupling.", "Within 0.3 eV of their bottom, the conduction bands have minima at Γ (one valley)."]}, "run_times": {"this_property": ["r²SCAN+SOC single point with band energies, 2 runs (6 atoms, 147 k-points): 32 s (bands at 52 k-points) and 35 s (bands at 65 k-points) on 4 vCPUs (Intel Xeon).", "r²SCAN+SOC single point with band energies (6 atoms, 147 k-points, bands at 134 k-points): 19 s on 16 vCPUs (AMD EPYC).", "BoltzTraP2, band interpolation and Boltzmann transport (6 atoms, 8 bands, 211 irreducible k-points): 11 s on 4 vCPUs (AMD EPYC).", "BoltzTraP2, band interpolation and search for valleys (6 atoms, 8 bands, 211 irreducible k-points): 5 s on 4 vCPUs (AMD EPYC).", "Together these used 11 vCPU-minutes."]}}